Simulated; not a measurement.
{"material": "Re(0001) on SrMoO₄(112) (scheelite structure)", "family": "metal films on oxides and halides", "design": {"metal": "Re(0001)", "substrate": "SrMoO4(112)"}, "interface": "Re(0001) on SrMoO₄(112) (scheelite structure)", "metal_structure": "hcp", "model": "A clean film on a clean face, at 0 K. It is strained to a common cell with at least six of its atoms to a layer, and never to a smaller one or a multiple of that, even where the two lattices match, so it usually meets the face at many different sites. The work of adhesion is the work to part them, or twice the metal's surface energy if that is less. The contact angle follows from it by the Young–Dupré equation.", "method": "r²SCAN+rVV10 with PAW at 450 eV, in the DFT code. The learned potential PET-MAD searched for the face's reconstruction and the film's placing, and DFT relaxed the lowest that it found, with the ceramic's lower half held and the film's outer layers rigid. There is no dipole correction. Each material's crystal and surface energy, and an insulator's band edges, were calculated once beforehand, and aren't among this design's timed runs.", "check_against_measurements": {"summary": "The work of adhesion was compared with published wetting, mostly read at second hand (Harding 1970, Ogino 1973, Li 1992, Gladkikh 2015, and others). Nearly all is of liquid drops, whose works were divided by 0.78, the median ratio of the liquids' measured tensions to the calculated surface energies. On 46 pairs, changes were 0.73 J/m² off, against 0.84 for predicting none, but changes of substrate alone were no better than predicting none, and Fe, Co and Ni on silica came out about 1 J/m² too low. So the least change is supported only for a change of metal. A single contact angle, fitted to all pairs, does better, at 0.60. Pairs that reacted in the laboratory were left out, though some are allowed here, such as Ti on MgO. The angle was not scored, and the height and the barrier are unchecked. Three pairs that were found later, on Y₂O₃ and BaTiO₃, were missed by 0.4 to 0.6 J/m², and leave those figures nearly as they are. Only 16 of the listed crystals were compared, so the rest are unchecked, as are films of Sb, Bi and compounds.", "properties": {"work of adhesion": {"bar": "missed, with an error in a change of 0.73 J/m² where at most 0.45 was allowed, and 73% of signs right where 80% were needed", "least_change_taken_as_resolved": "0.8 J/m²"}}, "failed": {"a work of adhesion's change between two substrates": "an error in a change of 0.68 J/m², against a bar of 0.45 and 0.60 for predicting no change"}}, "warnings": ["There is no Hubbard U, and no spin unless the metal is a magnet, so electrons that pass to the oxide's cations are poorly described."], "work_of_adhesion_J_per_m2": 1.01, "work_to_part_J_per_m2": 1.01, "work_to_part_before_sides_relax_J_per_m2": 2.02, "work_to_part_by_PET_MAD_J_per_m2": 0.78, "given_back_as_sides_relax_J_per_m2": {"film": 0.13, "ceramic": 0.88}, "contact_angle_degrees": 133, "metal_surface_energy_J_per_m2": 3.21, "ceramic_surface_energy_mean_of_both_faces_J_per_m2": 0.75, "first_layer_above_highest_ceramic_atom_angstrom": 1.28, "first_layer_to_nearest_ceramic_atom": {"Re–O": {"least_angstrom": 2.06, "mean_angstrom": 2.61, "film_atoms": 17, "film_atoms_near_the_least": 10, "near_means_within_angstrom": 0.35}, "Re–Sr": {"least_angstrom": 3.29, "mean_angstrom": 3.79, "film_atoms": 17, "film_atoms_near_the_least": 6, "near_means_within_angstrom": 0.35}, "Re–Mo": {"least_angstrom": 2.86, "mean_angstrom": 3.75, "film_atoms": 17, "film_atoms_near_the_least": 2, "near_means_within_angstrom": 0.35}}, "in_the_top_angstrom_of_a_cell_of_the_bare_face": "2 O", "area_angstrom2": 107.5, "film_principal_strains": [0.0027, -0.0384], "angle_as_laid_between_film_shortest_in_plane_bond_and_face_shortest_repeat_degrees": 19.8, "k_mesh": [4, 2, 1], "electron_barrier_with_HSE06_edges_eV": 1.11, "ceramic_HSE06_gap_on_its_mesh_eV": 5.23, "barrier_range_over_the_middle_atoms_eV": 0.75, "barrier_definition": "The bulk's HSE06 conduction edge, lined up on the electrostatic potential at the slab's middle atoms, less the slab's r²SCAN+rVV10 Fermi level. The range is the span of those atoms' line-ups. That span is between single sites of a thin, relaxed slab, and isn't the mean's error. In 173 test designs the innermost atoms alone moved the mean by at most about 0.25 eV.", "bulk_HSE06_and_r2SCAN_edges_seconds_on_16_CPUs": 236, "crystals": ["SrMoO₄ is indexed in I41/a, with a = 5.385 Å, c = 11.894 Å, as DFT relaxed it. It started from the Crystallography Open Database's entry 4001303, which PET-MAD relaxed first."], "structure_relaxed_by_PET_MAD": {"cell_angstrom": [[0.0, 7.061, 0.0], [-15.23, 0.0, 0.0], [0.0, 0.0, 28.889]], "elements": ["O", "O", "O", "O", "O", "O", "O", "O", "Sr", "Sr", "Mo", "Mo", "Sr", "Sr", "Mo", "Mo", "O", "O", "O", "O", "O", "O", "O", "O", "O", "O", "O", "O", "O", "O", "O", "O", "Mo", "Mo", "Sr", "Sr", "Sr", "Sr", "Mo", "Mo", "O", "O", "O", "O", "O", "O", "O", "O", "O", "O", "O", "O", "O", "O", "O", "O", "Sr", "Sr", "Mo", "Mo", "Sr", "Sr", "Mo", "Mo", "O", "O", "O", "O", "O", "O", "O", "O", "Re", "Re", "Re", "Re", "Re", "Re", "Re", "Re", "Re", "Re", "Re", "Re", "Re", "Re", "Re", "Re", "Re", "Re", "Re", "Re", "Re", "Re", "Re", "Re", "Re", "Re", "Re", "Re", "Re", "Re", "Re", "Re", "Re", "Re", "Re", "Re", "Re", "Re", "Re", "Re", "Re", "Re", "Re", "Re", "Re", "Re", "Re", "Re", "Re", "Re", "Re", "Re", "Re", "Re", "Re", "Re", "Re", "Re", "Re", "Re", "Re", "Re", "Re", "Re", "Re", "Re", "Re", "Re"], "positions_angstrom": [[-1.672, 6.29, 5.5], [-9.287, 6.29, 5.5], [-1.371, 2.441, 6.338], [-8.986, 2.441, 6.338], [-7.15, 4.608, 6.568], [-14.765, 4.608, 6.568], [-6.095, 1.98, 6.823], [-13.71, 1.98, 6.823], [-3.707, 2.868, 7.239], [-11.322, 2.868, 7.239], [-1.956, 6.493, 7.163], [-9.571, 6.493, 7.163], [-5.834, 6.58, 7.258], [-13.449, 6.58, 7.258], [-15.159, 3.004, 7.159], [-7.544, 3.004, 7.159], [-3.451, 0.44, 7.301], [-11.066, 0.44, 7.301], [-2.409, 4.9, 7.852], [-10.024, 4.9, 7.852], [-0.489, 0.089, 7.988], [-8.104, 0.089, 7.988], [-5.3, 4.401, 8.649], [-12.916, 4.401, 8.649], [-0.297, 3.024, 8.914], [-7.912, 3.024, 8.914], [-5.249, 0.282, 9.538], [-12.864, 0.282, 9.538], [-3.442, 2.499, 9.692], [-11.057, 2.499, 9.692], [-2.374, 6.943, 10.152], [-9.989, 6.943, 10.152], [-5.711, 4.433, 10.372], [-13.326, 4.433, 10.372], [0.0, 0.902, 10.372], [-7.615, 0.902, 10.372], [-1.904, 4.433, 10.372], [-9.519, 4.433, 10.372], [-3.808, 0.902, 10.372], [-11.423, 0.902, 10.372], [-7.137, 5.458, 10.698], [-14.766, 5.459, 10.613], [-6.051, 2.832, 11.077], [-13.683, 2.831, 11.069], [-4.259, 5.006, 11.23], [-11.885, 5.067, 11.205], [-1.592, 2.208, 11.994], [-9.173, 2.456, 12.026], [-4.122, 0.891, 12.145], [-11.773, 0.987, 12.118], [-1.425, 5.075, 12.777], [-9.116, 5.403, 12.768], [-7.134, 0.45, 12.873], [-14.792, 0.386, 12.931], [-6.113, 4.896, 13.387], [-13.758, 4.881, 13.232], [-3.725, 5.721, 13.572], [-11.425, 6.034, 13.542], [-1.839, 1.945, 13.726], [-9.614, 2.657, 13.731], [-5.729, 2.396, 13.56], [-13.342, 2.437, 13.517], [-15.231, 5.823, 13.515], [-7.576, 5.911, 13.49], [-3.266, 2.939, 14.25], [-11.12, 3.606, 13.898], [-1.924, 0.198, 14.344], [-10.001, 1.042, 14.439], [-0.388, 2.663, 14.51], [-8.138, 3.418, 14.475], [-7.905, 6.379, 15.283], [0.09, 5.37, 15.382], [-15.629, 9.34, 16.624], [-14.707, 6.898, 16.728], [-13.808, 11.369, 16.718], [-18.377, 9.785, 16.609], [-17.461, 7.27, 16.593], [-16.599, 11.84, 16.76], [-21.015, 10.101, 16.811], [-20.121, 7.636, 16.707], [-19.256, 12.232, 16.798], [-23.674, 10.485, 16.638], [-22.776, 8.014, 16.735], [-21.849, 12.548, 16.732], [-26.404, 10.934, 16.672], [-25.517, 8.422, 16.583], [-24.638, 5.911, 16.738], [-28.168, 8.858, 16.767], [-27.276, 6.369, 16.779], [-16.874, 10.267, 18.831], [-15.983, 7.789, 18.826], [-15.068, 12.352, 18.906], [-19.542, 10.676, 18.932], [-18.644, 8.212, 18.81], [-17.754, 12.796, 18.906], [-22.267, 11.082, 18.906], [-21.354, 8.586, 18.924], [-20.457, 6.118, 18.919], [-24.93, 11.486, 18.867], [-24.042, 9.007, 18.809], [-23.136, 6.515, 18.908], [-27.612, 11.908, 18.899], [-26.704, 9.424, 18.878], [-25.807, 6.948, 18.875], [-14.201, 9.853, 18.867], [-28.512, 7.354, 18.933], [-15.657, 9.297, 21.164], [-14.761, 6.805, 21.164], [-13.865, 11.374, 21.164], [-18.345, 9.712, 21.164], [-17.449, 7.22, 21.164], [-16.553, 11.789, 21.164], [-21.032, 10.128, 21.164], [-20.136, 7.635, 21.164], [-19.241, 12.204, 21.164], [-23.72, 10.543, 21.164], [-22.824, 8.051, 21.164], [-21.928, 12.62, 21.164], [-26.408, 10.958, 21.164], [-25.512, 8.466, 21.164], [-24.616, 5.974, 21.164], [-28.2, 8.882, 21.164], [-27.304, 6.389, 21.164], [-16.852, 10.266, 23.389], [-15.956, 7.774, 23.389], [-15.06, 12.343, 23.389], [-19.539, 10.681, 23.389], [-18.643, 8.189, 23.389], [-17.747, 12.758, 23.389], [-22.227, 11.097, 23.389], [-21.331, 8.604, 23.389], [-20.435, 6.112, 23.389], [-24.914, 11.512, 23.389], [-24.019, 9.02, 23.389], [-23.123, 6.528, 23.389], [-27.602, 11.928, 23.389], [-26.706, 9.435, 23.389], [-25.81, 6.943, 23.389], [-14.164, 9.851, 23.389], [-28.498, 7.358, 23.389]]}, "structure_relaxed_by_DFT": {"cell_angstrom": [[0.0, 7.061, 0.0], [-15.23, 0.0, 0.0], [0.0, 0.0, 28.889]], "elements": ["O", "O", "O", "O", "O", "O", "O", "O", "Sr", "Sr", "Mo", "Mo", "Sr", "Sr", "Mo", "Mo", "O", "O", "O", "O", "O", "O", "O", "O", "O", "O", "O", "O", "O", "O", "O", "O", "Mo", "Mo", "Sr", "Sr", "Sr", "Sr", "Mo", "Mo", "O", "O", "O", "O", "O", "O", "O", "O", "O", "O", "O", "O", "O", "O", "O", "O", "Sr", "Sr", "Mo", "Mo", "Sr", "Sr", "Mo", "Mo", "O", "O", "O", "O", "O", "O", "O", "O", "Re", "Re", "Re", "Re", "Re", "Re", "Re", "Re", "Re", "Re", "Re", "Re", "Re", "Re", "Re", "Re", "Re", "Re", "Re", "Re", "Re", "Re", "Re", "Re", "Re", "Re", "Re", "Re", "Re", "Re", "Re", "Re", "Re", "Re", "Re", "Re", "Re", "Re", "Re", "Re", "Re", "Re", "Re", "Re", "Re", "Re", "Re", "Re", "Re", "Re", "Re", "Re", "Re", "Re", "Re", "Re", "Re", "Re", "Re", "Re", "Re", "Re", "Re", "Re", "Re", "Re", "Re", "Re"], "positions_angstrom": [[-1.672, 6.29, 5.5], [-9.287, 6.29, 5.5], [-1.371, 2.441, 6.338], [-8.986, 2.441, 6.338], [-7.15, 4.608, 6.568], [-14.765, 4.608, 6.568], [-6.095, 1.98, 6.823], [-13.71, 1.98, 6.823], [-3.707, 2.868, 7.239], [-11.322, 2.868, 7.239], [-1.956, 6.493, 7.163], [-9.571, 6.493, 7.163], [-5.834, 6.58, 7.258], [-13.449, 6.58, 7.258], [-15.159, 3.004, 7.159], [-7.544, 3.004, 7.159], [-3.451, 0.44, 7.301], [-11.066, 0.44, 7.301], [-2.409, 4.9, 7.852], [-10.024, 4.9, 7.852], [-0.489, 0.089, 7.988], [-8.104, 0.089, 7.988], [-5.3, 4.401, 8.649], [-12.916, 4.401, 8.649], [-0.297, 3.024, 8.914], [-7.912, 3.024, 8.914], [-5.249, 0.282, 9.538], [-12.864, 0.282, 9.538], [-3.442, 2.499, 9.692], [-11.057, 2.499, 9.692], [-2.374, 6.943, 10.152], [-9.989, 6.943, 10.152], [-5.711, 4.433, 10.372], [-13.326, 4.433, 10.372], [0.0, 0.902, 10.372], [-7.615, 0.902, 10.372], [-1.904, 4.433, 10.372], [-9.519, 4.433, 10.372], [-3.808, 0.902, 10.372], [-11.423, 0.902, 10.372], [-7.156, 5.446, 10.527], [-14.762, 5.455, 10.546], [-6.024, 2.798, 11.011], [-13.691, 2.839, 11.066], [-4.249, 5.066, 11.171], [-11.894, 5.099, 11.187], [-1.636, 2.287, 11.87], [-9.152, 2.346, 11.914], [-4.094, 0.929, 12.144], [-11.814, 0.997, 12.096], [-1.432, 5.226, 12.789], [-9.044, 5.194, 12.921], [-7.01, 0.198, 12.995], [-14.865, 0.51, 12.812], [-6.116, 4.664, 13.143], [-13.792, 5.051, 13.293], [-3.798, 5.648, 13.522], [-11.378, 6.02, 13.504], [-2.021, 1.997, 13.579], [-9.729, 2.621, 13.58], [-5.812, 2.275, 13.524], [-13.48, 2.494, 13.522], [-15.258, 6.002, 13.58], [-7.479, 5.688, 13.692], [-3.408, 3.018, 14.133], [-11.22, 3.588, 13.638], [-2.156, 0.301, 14.248], [-10.235, 1.103, 14.372], [-0.609, 2.605, 14.477], [-8.24, 3.154, 14.48], [-8.291, 6.635, 15.299], [-0.148, 5.169, 15.364], [-15.886, 9.322, 16.622], [-14.979, 6.859, 16.571], [-14.056, 11.329, 16.683], [-18.633, 9.779, 16.593], [-17.734, 7.246, 16.553], [-16.875, 11.797, 16.705], [-21.288, 10.138, 16.76], [-20.387, 7.649, 16.656], [-19.525, 12.236, 16.739], [-23.944, 10.516, 16.603], [-23.056, 8.085, 16.703], [-22.123, 12.601, 16.483], [-26.65, 10.968, 16.692], [-25.801, 8.441, 16.542], [-24.916, 5.936, 16.682], [-28.426, 8.862, 16.739], [-27.565, 6.373, 16.703], [-17.136, 10.26, 18.777], [-16.233, 7.777, 18.72], [-15.336, 12.352, 18.761], [-19.81, 10.682, 18.819], [-18.906, 8.204, 18.741], [-18.017, 12.79, 18.818], [-22.528, 11.128, 18.769], [-21.601, 8.61, 18.845], [-20.72, 6.134, 18.782], [-25.188, 11.502, 18.817], [-24.31, 9.031, 18.762], [-23.391, 6.533, 18.767], [-27.873, 11.924, 18.819], [-26.969, 9.424, 18.805], [-26.078, 6.946, 18.782], [-14.455, 9.853, 18.808], [-28.787, 7.348, 18.803], [-15.907, 9.305, 21.109], [-15.011, 6.813, 21.109], [-14.115, 11.382, 21.109], [-18.595, 9.72, 21.109], [-17.699, 7.228, 21.109], [-16.803, 11.797, 21.109], [-21.282, 10.136, 21.109], [-20.386, 7.644, 21.109], [-19.49, 12.213, 21.109], [-23.97, 10.551, 21.109], [-23.074, 8.059, 21.109], [-22.178, 12.628, 21.109], [-26.658, 10.967, 21.109], [-25.762, 8.474, 21.109], [-24.866, 5.982, 21.109], [-28.449, 8.89, 21.109], [-27.554, 6.398, 21.109], [-17.101, 10.274, 23.334], [-16.206, 7.782, 23.334], [-15.31, 12.351, 23.334], [-19.789, 10.69, 23.334], [-18.893, 8.197, 23.334], [-17.997, 12.766, 23.334], [-22.477, 11.105, 23.334], [-21.581, 8.613, 23.334], [-20.685, 6.121, 23.334], [-25.164, 11.52, 23.334], [-24.269, 9.028, 23.334], [-23.373, 6.536, 23.334], [-27.852, 11.936, 23.334], [-26.956, 9.444, 23.334], [-26.06, 6.951, 23.334], [-14.414, 9.859, 23.334], [-28.748, 7.367, 23.334]]}, "run_times": ["search of a film's placings with PET-MAD (140 atoms): 240 s on 16 vCPUs (AMD EPYC).", "r²SCAN+rVV10 relaxation of a slab, 5 runs (68 to 140 atoms): 65 to 2,636 s each on 16 vCPUs (AMD EPYC, Intel Xeon).", "r²SCAN+rVV10 levels of a slab (140 atoms): 167 s on 16 vCPUs (Intel Xeon)."]}